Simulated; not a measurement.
{"formula": "C2H9BKN", "space_group": "P2_1/c", "property": "point defect", "of": {"defect": "H vacancy", "site": ["H", "4e", 0.0971, 0.5396, 0.2257]}, "method": {"name": "HSE06 supercell at one k-point, with the atoms held where r²SCAN+rVV10 left them after a search in PBEsol, and corrected for its size", "program": "VASP 6.6.1, with our DFT code for the band gap and the permittivities, and pydefect 0.10.1 for the correction"}, "notes": ["The remaining notes are on the crystal's structure and ground state.", "The gap in r²SCAN+rVV10 is typically 20 to 30% too narrow, by our tests."], "caution": "Some of these results are doubtful; see the notes after them.", "structure": {"cell": {"a": 10.645, "b": 5.347, "c": 9.373, "beta": 95.32}, "sites": [["K", "4e", 0.1387, 0.0264, 0.1841], ["B", "4e", 0.1524, 0.4984, 0.3454], ["C", "4e", 0.3493, 0.1884, 0.9624], ["C", "4e", 0.3632, 0.5868, 0.2664], ["N", "4e", 0.2856, 0.0976, 0.8294], ["H", "4e", 0.092, 0.1617, 0.905], ["H", "4e", 0.0971, 0.5396, 0.2257], ["H", "4e", 0.1509, 0.6958, 0.4172], ["H", "4e", 0.2925, 0.1671, 0.5081], ["H", "4e", 0.3201, 0.6427, 0.1606], ["H", "4e", 0.3679, 0.039, 0.0438], ["H", "4e", 0.377, 0.7578, 0.3333], ["H", "4e", 0.4413, 0.2296, 0.4459], ["H", "4e", 0.4572, 0.5125, 0.2519]], "relaxed_in": "r²SCAN+rVV10", "starting_structure": "a measured one from the Crystallography Open Database"}, "values": {"host_band_gap_eV": 5.02, "stable_charges": [1, 0, -1], "further_charges_may_be_stable": true, "transition_levels": [{"charges": "+1/0", "above_valence_band_eV": 2.61, "below_conduction_band_eV": 2.41}, {"charges": "0/-1", "above_valence_band_eV": 4.52, "below_conduction_band_eV": 0.5}]}, "ground_state": {"method": "r²SCAN+rVV10", "program": "our DFT code", "energy_above_hull_meV_per_atom": 138, "magnetic_order": "none"}, "notes_on_the_results": {"notes": ["Charges from +3 to −1 were calculated, in a supercell of 112 atoms whose images lie 10.7 Å apart. There, at one mean-value k-point, away from Γ, VASP relaxed twelve defect structures with PBEsol, and then, with r²SCAN+rVV10, the best at each charge that the defect held. A relaxation stops, often at its first step in the second functional, once it is predicted to gain under 4 meV more in the first or 8 meV in the second, and that gain is counted. One that runs out of steps may have up to 50 meV left. The size correction (after Kumagai and Oba) uses a static permittivity of 3.4 to 3.7 by axis. Of three sites it is on the one that is lowest at a charge of +1, by 0.63 and 0.65 eV in PBEsol. Its other charges were started only there, and on another site its levels may differ. Of the nine sites that H has, only three were calculated.", "VASP then ran HSE06 on three of the defect's structures and on the perfect cell, with the atoms held. Those are the states that were stable in r²SCAN or might become so, and the hybrid hasn't tested any other charge. The valence-band top is the perfect cell's highest level, moved by r²SCAN's step from its k-point to the true top, and the gap of 5.0 eV is HSE06's by our DFT code.", "As the Fermi level rises through the gap, the defect's charge seems to go from +1 to 0, then −1. (+1/0) lies 2.61 eV above the valence-band top and 2.41 eV below the conduction-band bottom. (0/−1) lies 4.52 eV above the valence-band top and 0.50 eV below the conduction-band bottom.", "Counting from the valence-band top, the study from r²SCAN+rVV10's energies, in the same gap, has (+1/0) at 2.43 eV; (0/−1) at 4.46 eV.", "At a charge of +1, one H atom nearby moves 1.9 Å, into the empty site (so that the vacancy is then on that atom's site), and then has 1 B at 1.21 Å. At a charge of 0, with one unpaired electron and 58% of the atoms' spin on one B, one H atom nearby moves 1.9 Å, into the empty site (so that the vacancy is then on that atom's site), and then has 1 B at 1.22 Å. At a charge of −1, one H atom nearby moves 2.1 Å, into the empty site (so that the vacancy is then on that atom's site), and then has 1 B at 1.26 Å.", "At a charge of +1, 0 and −1 the vacancy has moved from the site that is named to a neighbouring one, which may be of another kind. Only the nearest neighbours are listed, so longer bonds may be left out.", "The study in r²SCAN has these doubts, which the hybrid hasn't tested. A separate search, for the crystal's doping limits, found this defect lower, with a formation energy at the valence-band top of 5.35 eV at a charge of −1, though perhaps on another site. So a stable charge or a level may be missing or wrong here.", "HSE06 often makes so wide a gap too narrow, by a few tenths of an eV or, in the widest, by over 2 eV, so levels may lie further from one edge or both than is given, and one just inside the true gap may be missed.", "The remaining notes are on the crystal's structure and ground state.", "Its volume ends 7% smaller than in the measured structure from which it began. The calculation leaves out thermal and zero-point expansion."], "on_the_method": {"known_error": "This sort of defect wasn't checked systematically, but donors' levels deeper than 0.1 eV were 0.3 eV from measured ones on average, and anion vacancies' 0.5 eV."}}, "run_times": {"this_property": ["Our DFT code, r²SCAN single point, 2 runs (56 atoms): 7 s (24 k-points) and 13 s (80 k-points) on 16 vCPUs (AMD EPYC).", "Our DFT code, r²SCAN single point with band energies, 2 runs (56 atoms, 24 k-points): 8 s (bands at 10 k-points) and 13 s (bands at 55 k-points) on 16 vCPUs (AMD EPYC).", "Our DFT code, HSE06 single point (56 atoms, 12 k-points): 68 s on 16 vCPUs (AMD EPYC).", "Our DFT code, r²SCAN single point with band energies (56 atoms, 48 k-points, bands at 4 k-points): 26 s on 16 vCPUs (Intel Xeon).", "Our DFT code, r²SCAN DFPT Γ-point phonons, permittivity and Born charges with their ground state (56 atoms, 24 k-points, further k-points of its own for the field's response): 1.8 min on 16 vCPUs (Intel Xeon).", "pydefect, finite-size charge corrections, 13 runs: 2 to 3 s each on 4 vCPUs, summing to 33 s.", "Its runs, timed or not, include those on the perfect crystal, and the semilocal search for the defect's structures."]}}